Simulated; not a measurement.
{"formula": "Hf2Cu3Ga4", "space_group": "Cmce", "property": "orbital make-up of the electronic states", "method": {"name": "r²SCAN, with Löwdin's projections of the states", "program": "our DFT code", "known_error": "In our tests on 61 crystals, our DFT code and VASP agreed within 0.05 eV on a centre and 1 point on a share nine times in ten, but another choice of orbitals often changes a share by 10 to 60% of itself, and typically moves a centre by 0.1 eV, or by 0.3 for an early metal's d and 0.7 for a metal's p."}, "notes": ["Our DFT code projects the states on free atoms' orbitals, made orthogonal by Löwdin's method, and our own script averages over energy, so counts and shares are approximate.", "A shell's centre is the mean energy of the middle 80% of its filled states, over all its element's atoms, and its marks are the means around their 10% and 90% points. Its count includes its share of the bonds, so a formally empty shell has one too.", "Energies are from the Fermi level, and states are counted down to −12 eV, or −17 for Hf 5d, Ga 4s and Ga 4p. A shell may have gaps between its marks, so its centre is a mean and needn't be a level. Weight in a distant band can pull a mark far out, and the centre too.", "Densities of states are of both spins, and are converged to about 5%, except beside narrow peaks and in dips. Those at the Fermi level are averaged over about 0.1 eV, so beside a steep edge they take in its tail.", "The rest of the states lies in shells that aren't named, such as most elements' outer s, or in no orbital, as between the atoms. Most metals' empty p shells aren't projected on, so their neighbours' counts and shares take in part of that weight.", "These states are calculated without spin–orbit coupling, which would split Hf 5d."], "structure": {"cell": {"a": 5.342, "b": 14.244, "c": 7.154}, "sites": [["Hf", "8f", 0, 0.1017, 0.3971], ["Cu", "4a", 0, 0, 0], ["Cu", "8e", 0.25, 0.2639, 0.25], ["Ga", "8e", 0.25, 0.4367, 0.25], ["Ga", "8f", 0, 0.176, 0.0191]], "relaxed_in": "r²SCAN", "starting_structure": "a calculated one from the Alexandria database"}, "values": {"filled_shells": {"Hf 5d": {"electrons_per_atom": 3.2, "centre_eV": -2.24, "lower_mark_eV": -6.5, "upper_mark_eV": -0.4}, "Cu 3d": {"electrons_per_atom": 9.7, "centre_eV": -3.7, "lower_mark_eV": -4.6, "upper_mark_eV": -2.6}, "Ga 4s": {"electrons_per_atom": 1.1, "centre_eV": -7.03, "lower_mark_eV": -10.2, "upper_mark_eV": -2.2}, "Ga 4p": {"electrons_per_atom": 2.5, "centre_eV": -3.6, "lower_mark_eV": -8.1, "upper_mark_eV": -0.8}}, "states_at_the_fermi_level_per_eV_per_atom": 0.3, "mean_states_per_eV_per_atom_in_ranges_from_the_fermi_level": {"−1.5 to 0 eV": 0.5, "−0.3 to 0 eV": 0.33, "0 to 0.3 eV": 0.33, "0 to 1.5 eV": 0.3}, "shares_at_the_fermi_level_percent": {"Hf 5d": 48, "Ga 4p": 31, "Cu 3d": 11, "Ga 4s": 3, "the rest": 7}, "states_at_the_fermi_level_per_eV_per_atom_of_its_element": {"Hf 5d": 0.65, "Cu 3d": 0.097, "Ga 4s": 0.022, "Ga 4p": 0.21}}, "ground_state": {"method": "r²SCAN", "program": "our DFT code", "energy_above_hull_meV_per_atom": 11, "magnetic_order": "none"}, "notes_on_the_results": {"notes": ["Within 1.5 eV of the Fermi level the density of states, per eV and atom and averaged over about 0.1 eV, is highest (0.64) at −0.60 eV. Within 1.5 eV of the Fermi level it is lowest (0.16) at +1.05 eV."]}, "run_times": {"this_property": ["Our DFT code, r²SCAN single point with density of states (18 atoms, 245 k-points, 1,521-point k-mesh for the density of states): 89 s on 16 vCPUs (AMD EPYC)."]}}